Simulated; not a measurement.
{"formula": "BaSrSn3", "space_group": "Cmcm", "property": "electric field gradients and quadrupole couplings", "method": {"name": "r²SCAN", "program": "dft", "known_error": "In our tests on 74 crystals, 83 quadrupole couplings of various elements lay typically 10% from the measured ones, and within 25% four times in five, though small ones can be far off."}, "notes": ["The gradients are for atoms at rest. Vzz is the tensor's principal value of largest size. A coupling is the size of eQVzz/h, for the isotope's tabulated quadrupole moment Q (Stone, IAEA, INDC(NDS)-0833, 2021). A site's number counts its element's sites in the structure's order.", "Spin–orbit coupling is left out, which can move the gradients at and beside Sn. In our tests it moved some heavy elements' by next to nothing, and Bi's in Bi₂Se₃ by over half."], "caution": "Some of these results are doubtful; see the notes after them.", "structure": {"cell": {"a": 5.049, "b": 31.035, "c": 4.611}, "sites": [["Ba", "4c", 0, 0.0776, 0.25], ["Sr", "4c", 0, 0.7961, 0.25], ["Sn", "4c", 0, 0.3736, 0.25], ["Sn", "4c", 0, 0.4726, 0.25], ["Sn", "4c", 0, 0.685, 0.25]], "relaxed_in": "r²SCAN", "starting_structure": "a calculated one from the Alexandria database"}, "values": {"sites": {"Ba": {"Vzz_1e21_V_per_m2": -4.41, "asymmetry": 0.09, "Vzz_axis": "along c", "isotope": "137Ba", "quadrupole_coupling_size_MHz": 25.1, "highest_NQR_line_MHz": 12.6}, "Sr": {"Vzz_1e21_V_per_m2": 1.29, "asymmetry": 0.63, "isotope": "87Sr", "quadrupole_coupling_size_MHz": 9.52, "highest_NQR_line_MHz": 1.53}, "Sn1": {"Vzz_1e21_V_per_m2": -14.7, "asymmetry": 0.02}, "Sn2": {"Vzz_1e21_V_per_m2": 11.9, "asymmetry": 0.46}, "Sn3": {"Vzz_1e21_V_per_m2": -13.2, "asymmetry": 0.17}}}, "ground_state": {"method": "r²SCAN", "program": "dft", "energy_above_hull_meV_per_atom": 55, "magnetic_order": "none"}, "notes_on_the_results": {"notes": ["At Sr, Sn1, Sn2 and Sn3, a coarser mesh of k-points may change the gradient by up to a quarter, or by 0.04 × 10²¹ V/m² where it is small."]}, "run_times": {"this_property": ["r²SCAN single point with electric field gradients, 2 runs (10 atoms): 20 s (504 k-points) and 40 s (1,120 k-points) on 16 vCPUs (AMD EPYC)."]}}